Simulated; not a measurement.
{"formula": "CsSnMoF6", "space_group": "Imma", "property": "magnetic ordering temperature, exchange couplings and magnons", "method": {"name": "r²SCAN+U (U = 2.7 eV on Mo) fit to collinear orders' energies, with a classical Monte Carlo", "program": "The DFT code and UppASD 6.0.2", "known_error": "On oxides and fluorides with a U it was mostly too low, and came within a quarter of the measured ordering temperature for 7 of 9 in our first test but only 1 of 11 in a second, where it gave 0.1 to 2 times the measured one, and it was far too high for a ferromagnetic iodide."}, "notes": ["The couplings are from the energies of collinear orders, with the relaxed crystal held. 13 runs were made, in cells of up to 36 atoms. The k-meshes have 16 to 27 points.", "The magnons are from linear spin-wave theory without anisotropy.", "The Curie–Weiss temperature is much rougher than an ordering temperature, and can have the wrong sign where couplings compete.", "A coupling's neighbours are the number of such pairs that an atom of its first site has, on average.", "With the same couplings, quantum spins S would have mean-field and Curie–Weiss temperatures (S + 1)/S times as large as these classical ones.", "With a U the couplings and magnons may still be too strong. Classical spins order too low, which can hide that in the temperature.", "The values leave out spin–orbit coupling.", "The remaining notes are on the crystal's structure and ground state.", "The gap in r²SCAN+U may be too narrow, but a U on Mo or W can also open a gap in a crystal that is really a metal.", "r²SCAN+U can choose the wrong magnetic order, or give one to a crystal that really has none."], "caution": "The crystal's structure or ground state is in some doubt; see the notes after the results.", "structure": {"cell": {"a": 8.08, "b": 7.815, "c": 10.868}, "sites": [["Cs", "4e", 0, 0.25, 0.6508], ["Sn", "4c", 0.25, 0.25, 0.25], ["Mo", "4a", 0, 0, 0], ["F", "4e", 0, 0.25, 0.3553], ["F", "4e", 0, 0.25, 1.0614], ["F", "16j", 0.1787, -0.0211, 0.1333]], "relaxed_in": "r²SCAN+U (U = 2.7 eV on Mo)", "starting_structure": "a calculated one from the Alexandria database"}, "values": {"neel_temperature_K": 2.1, "mean_field_temperature_K": 2.9, "curie_weiss_temperature_K": -2.5, "model_keeps_the_order": true, "magnon_bandwidth_meV": 0.52, "fastest_magnon_speed_km_per_s": 0.3, "slowest_magnon_speed_km_per_s": 0.22, "mean_spins_with_what_they_induce_μB": {"Mo": 3.0}, "chief_couplings": [{"pair": "Mo–Mo", "distance_Å": 3.91, "neighbours": 2, "spins": "opposed", "J_meV": -0.14}, {"pair": "Mo–Mo", "distance_Å": 6.77, "neighbours": 4, "spins": "parallel", "J_meV": 0.0}, {"pair": "Mo–Mo", "distance_Å": 7.82, "neighbours": 4, "spins": "opposed", "J_meV": -0.1}, {"pair": "Mo–Mo", "distance_Å": 7.82, "neighbours": 2, "spins": "parallel", "J_meV": 0.02}, {"pair": "Mo–Mo", "distance_Å": 7.82, "neighbours": 4, "spins": "opposed", "J_meV": 0.0}]}, "ground_state": {"method": "r²SCAN+U", "program": "dft", "energy_above_hull_meV_per_atom": 58, "magnetic_order": "antiferromagnetic"}, "notes_on_the_results": {"notes": ["They are fitted to E = −Σ J e·e over pairs of unit vectors, so a positive J favours parallel spins. There are 5 couplings, out to 7.8 Å, which take in those of longer bonds. The fit misses the energies by 0.00 meV per spin, where those energies span 0.69 meV per spin.", "All of one atom's couplings add up to: Mo +0.74 meV. In such a sum each counts as positive where it favours this order. In the model, parallel spins lie 0.69 meV per spin above this order, with the structure held.", "In the model this order is stable against every small turn, so no spiral, canting or other order lies lower.", "The remaining notes are on the crystal's structure and ground state.", "The crystal's relaxation moved far from the starting structure."]}, "run_times": {"this_property": ["r²SCAN+U single point, 11 runs (36 atoms, spin-polarised): from 17 s (16 k-points) to 38 s (18 k-points) on 16 vCPUs (Intel Xeon), summing to 4.6 min.", "r²SCAN+U single point, 2 runs (18 atoms, 3×3×3 k-mesh, spin-polarised): 32 to 40 s each on 4 vCPUs (Intel Xeon).", "UppASD, classical Heisenberg Monte Carlo temperature scan with the model's ground state and spin waves (4 spins and 32 couplings per cell, supercells of some thousands of spins): 19 s on 16 vCPUs (Intel Xeon).", "Together these used 84 vCPU-minutes."]}}